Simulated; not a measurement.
{"formula": "Cs3SrPb2F9", "space_group": "P-3m1", "property": "orbital make-up of the electronic states", "method": {"name": "r²SCAN, with Löwdin's projections of the states", "program": "our DFT code", "known_error": "In our tests on 61 crystals, our DFT code and VASP agreed within 0.05 eV on a centre and 1 point on a share nine times in ten, but another choice of orbitals often changes a share by 10 to 60% of itself, and typically moves a centre by 0.1 eV, or by 0.3 for an early metal's d and 0.7 for a metal's p."}, "notes": ["Our DFT code projects the states on free atoms' orbitals, made orthogonal by Löwdin's method, and our own script averages over energy, so counts and shares are approximate.", "A shell's centre is the mean energy of the middle 80% of its filled states, over all its element's atoms, and its marks are the means around their 10% and 90% points. Its count includes its share of the bonds, so a formally empty shell has one too.", "What a shell has below the lowest energy that is counted, as in the 2s bands of N, O and F, is left out, so its count can be short.", "Energies are from the valence-band top, and states are counted down to −12 eV, or −17 for Cs 5p and Pb 6s. A shell may have gaps between its marks, so its centre is a mean and needn't be a level. Weight in a distant band can pull a mark far out, and the centre too.", "The shares of the highest filled and the lowest empty state are means over any states that are degenerate with them. Those within 0.3 eV can differ, since a flatter band nearby can outweigh that state.", "The rest of the states lies in shells that aren't named, such as most elements' outer s, or in no orbital, as between the atoms. Most metals' empty p shells aren't projected on, so their neighbours' counts and shares take in part of that weight.", "The empty d shell of Sr is projected on for the shares, and not for the counts.", "The empty d shell of Cs isn't projected on, so the other atoms' shares take in part of that weight.", "The d shell of Sr is wide enough to take in part of the neighbours' states, so its weight in the filled states can be too high.", "These states are calculated without spin–orbit coupling, which would split Cs 5p and Pb 6p.", "The remaining notes are on the crystal's structure and ground state.", "Without spin–orbit coupling, the gap in r²SCAN of a halide of Tl or Pb is typically about 10% too narrow.", "With spin–orbit coupling a gap in r²SCAN is usually too narrow, so it needn't be nearer the real one than the gap without."], "values": {"filled_shells": {"Cs 5p": {"electrons_per_atom": 5.9, "centre_eV": -7.48, "lower_mark_eV": -7.6, "upper_mark_eV": -7.2}, "Pb 6s": {"electrons_per_atom": 1.9, "centre_eV": -5.06, "lower_mark_eV": -7.7, "upper_mark_eV": -0.5}, "Pb 6p": {"electrons_per_atom": 0.7, "centre_eV": -4.08, "lower_mark_eV": -6.0, "upper_mark_eV": -2.9}, "F 2p": {"electrons_per_atom": 5.7, "centre_eV": -3.21, "lower_mark_eV": -4.3, "upper_mark_eV": -2.6}}, "shares_within_0.3_eV_of_the_valence_band_top_percent": {"F 2p": 58, "Pb 6s": 36, "Pb 6p": 2, "Sr 4d": 1, "the rest": 4}, "shares_within_0.3_eV_of_the_conduction_band_bottom_percent": {"Pb 6p": 65, "F 2p": 6, "Sr 4d": 2, "the rest": 27}, "shares_of_the_highest_filled_state_percent": {"F 2p": 59, "Pb 6s": 37, "Pb 6p": 1, "the rest": 2}, "shares_of_the_lowest_empty_state_percent": {"Pb 6p": 68, "F 2p": 5, "Sr 4d": 2, "the rest": 25}}, "structure": {"cell": {"a": 6.804, "c": 8.334}, "sites": [["Cs", "1a", 0, 0, 0], ["Cs", "2d", "1/3", "2/3", 0.329], ["Sr", "1b", 0, 0, 0.5], ["Pb", "2d", "1/3", "2/3", 0.8297], ["F", "3e", 0.5, 0, 0], ["F", "6i", 0.1647, 0.8353, 0.6648]], "relaxed_in": "r²SCAN", "starting_structure": "a calculated one from the Alexandria database"}, "ground_state": {"method": "r²SCAN", "program": "our DFT code", "energy_above_hull_meV_per_atom": 16, "magnetic_order": "none"}, "notes_on_the_results": {"notes": ["The highest energy at which Cs 5p holds most of the states is −7.31 eV, with no empty range between that and the next filled states."]}, "run_times": {"this_property": ["Our DFT code, r²SCAN single point with density of states, 2 runs (15 atoms, 75 k-points, 700-point k-mesh for the density of states): 20 to 25 s each on 16 vCPUs (Intel Xeon).", "Of these, the runs added for the analysis of the shells (methods run: r²SCAN) used 6.7 vCPU-minutes.", "Of these, the runs added for the analysis of the band edges (methods run: r²SCAN) used 5.3 vCPU-minutes.", "A calculation may also rest on runs that weren't added for it."]}}